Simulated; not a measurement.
{"fragment": "Ti", "formula": "Ti", "face": "γ-TiAl(110)", "about": "Part of a network of reactions for the thermal atomic layer deposition of TiAl on itself. The slab was cut from the crystal at rev-vdW-DF2's lattice (a = 2.808, c = 4.064 Å), and is 8.4 Å thick, with its lowest 57% of atoms held and Al outermost. Its indices are those of the usual four-atom cell, whose a is √2 times that one. In rev-vdW-DF2 it had the lowest surface energy, by only 1 to 3%, of 8 endings of 5 low-index faces that aren't polar, each in its smallest cell, at chemical potentials midway between those of the film's equilibria with its two neighbouring solids. In rev-vdW-DF2's tests of this slab with Cl, CO and an adatom, a finer k-mesh than the energies' moved an energy of adsorption by up to 0.02 eV (1.3%), a wider cell (where the site was the same) by 0.02 eV (1.4%), and more held layers by 0.09 eV (6.0%), where the percentages are of those energies' mean size. The film is taken to be this form of the crystal, though it may grow in another, or be amorphous. The clean slab has no moment in rev-vdW-DF2, but r²SCAN+rVV10 has a magnetic state that is 5 meV an atom lower, which isn't used.", "method": "Plane-wave PAW DFT. rev-vdW-DF2 made the structures and vibrations, from starts that learned potentials proposed, and r²SCAN+rVV10, optB88-vdW and RPBE are single points on those structures. optB88-vdW is close kin to rev-vdW-DF2, so their agreement shows little, and RPBE has no dispersion, so it binds large fragments too weakly. A star marks what is adsorbed. Each fragment is alone in its cell on a clean face, where a film that grows is crowded and rough. Energies are electronic, with no zero-point energy unless they say so. The slab is Al48Ti36, with its lowest 48 atoms held, in a cell of 1.37 nm² by 22.5 Å, with a dipole correction. Its k-mesh is 2×2 shifted for structures and 3×3 for energies, which are extrapolated from a Gaussian smearing of 0.2 eV. Each energy had a search for lower electronic states. rev-vdW-DF2's also tested for a magnet, and the other methods have spin only where it found one. Free molecules and solids were relaxed in rev-vdW-DF2 too, in cells and meshes of their own, and each method has one cutoff for them and the slab. Atoms count as bonded within 1.22 times the sum of their covalent radii plus 0.1 Å, and hollows of different stacking aren't told apart. Wavenumbers are with the slab held still, so by the reduced mass the stretch of a bond to one of its atoms is too low, by up to about half where that atom is much the lighter.", "search": "The learned potential PET-MAD relaxed 32 starts, which were made by docking it at random sites. Another learned potential relaxed 48 more starts. DFT relaxed 1 of the proposed structures.", "known_errors": ["Against 9 binding energies of H, O and small molecules on Ru, Rh and Ir, derived from measurements, the mean absolute error was 0.33 eV (29% of the mean size) in rev-vdW-DF2, 0.49 (43%) in r²SCAN+rVV10, 0.33 (29%) in optB88-vdW and 0.29 (25%) in RPBE. In rev-vdW-DF2, all of them were too strong. RPBE's error is mostly that of NH₃ and two alkanes, which it binds too weakly or not at all. In rev-vdW-DF2, 7 differences between them of over 0.2 eV (0.61 on average) were 25% off, and 100% had the right sign. So rev-vdW-DF2 missed our pass mark (0.2 eV and 25%, with differences under 50% off and 85% right in sign). Trends between faces are barely tested. No measured case had a halogen, a precursor or a large ligand, or was on Mo or a compound.", "A random 75 early fragments were searched again, about three times as hard and from another seed. In rev-vdW-DF2 that found a state over 0.1 eV lower (3% of a mean formation energy) in 6 of them, by at most 0.8 eV. The larger ones among them had had about 50 to 65 starts on PET-MAD, where later ones have 112."], "formation_energy_eV": {"reaction": "Ti(solid) → Ti*", "rev-vdW-DF2": 0.58, "r²SCAN+rVV10": 0.61, "optB88-vdW": 0.57, "RPBE": 0.46, "range": "0.15 eV, 27% of their mean size (0.04 eV without RPBE)", "signs": "agree"}, "in_rev-vdW-DF2": {"bonded": "Ti to 4 Al and 1 Ti", "bonds_to_the_slab_Å": {"Ti1–Ti(s)": [2.43], "Ti1–Al(s)": [2.74, 2.74, 2.74, 2.74]}, "bader_charge_e": 0.5, "work_function_eV": {"clean": 4.29, "with_it": 4.01}, "d_band_centre_of_the_bonded_atoms_when_clean_eV": 1.13, "moment_of_the_cell_μB": 0.51, "largest_move_of_a_slab_atom_Å": 0.11, "wavenumbers_cm-1": "128 188 193", "structure_Å": "Ti1 0.00 0.00 1.02; Ti(s) 0.00 0.00 -1.41; Al(s) 2.14 -1.40 0.02; Al(s) -2.14 -1.40 0.02; Al(s) 2.13 1.40 0.02; Al(s) -2.14 1.40 0.02"}, "notes_on_the_results": {"doubts": ["It has a moment, but r²SCAN+rVV10 would make the whole slab a magnet. So that method ran without spin, and its energy includes rev-vdW-DF2's change with spin, of -0.03 eV."]}, "run_times": ["a search for a fragment's poses with the learned potential PET-MAD (85 atoms): 120 s on 16 vCPUs (Intel Xeon).", "relaxations with a learned potential, and not DFT (85 atoms): 6 s on one shared H100.", "rev-vdW-DF2 relaxation of a slab, 2 runs (84 to 85 atoms): 24 to 205 s each on 16 vCPUs (AMD EPYC).", "rev-vdW-DF2 single point on a slab, with a search for lower electronic states, 4 runs (84 to 85 atoms): 16 to 269 s each on 16 vCPUs (AMD EPYC).", "r²SCAN+rVV10 single point on a slab, with a search for lower electronic states, 2 runs (84 to 85 atoms): 80 to 131 s each on 16 vCPUs (AMD EPYC).", "optB88-vdW single point on a slab, with a search for lower electronic states, 2 runs (84 to 85 atoms): 35 to 177 s each on 16 vCPUs (AMD EPYC).", "RPBE single point on a slab, with a search for lower electronic states, 2 runs (84 to 85 atoms): 23 to 224 s each on 16 vCPUs (AMD EPYC).", "rev-vdW-DF2 force constants of an adsorbate by finite differences in the DFT code (85 atoms): 126 s on 16 vCPUs (AMD EPYC)."]}